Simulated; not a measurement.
{"formula": "Rb2C2O4", "space_group": "P2_1/c", "property": "dielectric response", "method": {"name": "r²SCAN perturbation theory, at 0 K", "program": "dft", "known_error": "In our tests against measurements, in r²SCAN, electronic permittivities of main-group and closed-shell compounds were typically 4% too high (65 crystals), and static ones under 20 were 4% off (85, mostly measured at room temperature)."}, "notes": ["The indices and the reflectance, at normal incidence, hold well below the gap and above the vibrations, and the polarisability is by Clausius and Mossotti's relation. A single permittivity is a mean over directions, and the single index and the reflectance follow from the mean electronic permittivity. The principal indices are listed lowest first, and the birefringence is their spread.", "Tensors have x along a and y in the plane of a and b, and a Born tensor is that of the atom at its site's listed position, with a row for each direction of the field. An element's sites are numbered in the structure's order.", "The listed frequencies are harmonic, at Γ and transverse, with each degenerate set given once. Stability away from Γ wasn't calculated.", "The remaining notes are on the crystal's structure and ground state.", "The gap in r²SCAN is typically 20 to 30% too narrow, by our tests."], "values": {"static_permittivity": 5.92, "electronic_permittivity": 2.33, "ionic_permittivity": 3.6, "refractive_index": 1.53, "principal_refractive_indices": [1.507, 1.522, 1.547], "birefringence": 0.04, "reflectance_below_the_gap": 0.043, "electronic_polarisability_Å3_per_formula_unit": 9.8, "static_permittivity_tensor": [[6.52, 0, 0.27], [0, 6.1, 0], [0.27, 0, 5.15]], "electronic_permittivity_tensor": [[2.36, 0, -0.04], [0, 2.27, 0], [-0.04, 0, 2.35]], "born_charges_e": [{"site": "Rb1", "mean": 1.28, "tensor": [[1.28, -0.01, -0.01], [0, 1.32, 0.06], [0, 0.01, 1.23]]}, {"site": "Rb2", "mean": 1.23, "tensor": [[1.18, 0.02, 0.03], [0.03, 1.19, 0.03], [0, 0.03, 1.33]]}, {"site": "C1", "mean": 1.39, "tensor": [[1.44, -0.87, -0.42], [-0.85, 2.12, -0.52], [-0.45, -0.44, 0.62]]}, {"site": "C2", "mean": 1.4, "tensor": [[1.53, 0.74, 0.61], [0.72, 0.43, 0.26], [0.64, 0.3, 2.23]]}, {"site": "O1", "mean": -1.33, "tensor": [[-1.68, 0.52, 0.38], [0.64, -1.36, -0.07], [0.26, -0.03, -0.96]]}, {"site": "O2", "mean": -1.33, "tensor": [[-1.01, -0.33, 0.03], [-0.15, -1.93, -0.53], [0.13, -0.38, -1.05]]}, {"site": "O3", "mean": -1.3, "tensor": [[-0.97, -0.14, -0.31], [-0.14, -0.75, -0.12], [-0.09, -0.05, -2.17]]}, {"site": "O4", "mean": -1.33, "tensor": [[-1.76, 0.51, -0.3], [0.46, -1.01, 0.11], [-0.49, 0.29, -1.23]]}], "infrared_active_frequencies_cm-1": [36, 50, 62, 65, 70, 78, 80, 81, 87, 88, 89, 94, 103, 106, 110, 124, 127, 129, 132, 136, 141, 152, 155, 278, 282, 287, 297, 429, 431, 745, 745, 830, 832, 855, 856, 900, 900, 1321, 1323, 1493, 1494, 1566, 1580, 1596, 1607], "permittivity_that_each_adds": [0.0, 0.11, 0.0, 0.02, 0.01, 0.0, 0.18, 0.03, 0.12, 0.38, 0.1, 0.4, 0.0, 0.21, 0.08, 0.31, 0.37, 0.15, 0.65, 0.12, 0.02, 0.07, 0.04, 0.01, 0.02, 0.0, 0.01, 0.0, 0.0, 0.02, 0.0, 0.0, 0.0, 0.0, 0.0, 0.0, 0.0, 0.01, 0.03, 0.0, 0.0, 0.03, 0.06, 0.01, 0.01], "other_optical_frequencies_cm-1": [51, 52, 54, 59, 59, 63, 66, 73, 77, 82, 82, 86, 87, 92, 95, 102, 105, 108, 122, 125, 131, 132, 138, 144, 145, 156, 279, 282, 291, 294, 431, 433, 748, 751, 832, 832, 856, 857, 901, 901, 1321, 1326, 1493, 1494, 1560, 1571, 1585, 1599], "highest_polar_longitudinal_frequency_cm-1": 1640}, "structure": {"cell": {"a": 6.292, "b": 10.405, "c": 8.268, "beta": 98.48}, "sites": [["Rb", "4e", 0.2137, 0.2026, 0.0214], ["Rb", "4e", 0.2675, 0.5844, 0.1642], ["C", "4e", 0.1889, 0.5561, 0.775], ["C", "4e", 0.333, 0.6089, 0.6572], ["O", "4e", 0.0395, 0.6282, 0.8061], ["O", "4e", 0.2328, 0.054, 0.3354], ["O", "4e", 0.2666, 0.6015, 0.5065], ["O", "4e", 0.493, 0.1588, 0.7766]], "relaxed_in": "r²SCAN", "starting_structure": "a calculated one from the Materials Project"}, "ground_state": {"method": "r²SCAN", "program": "dft", "energy_above_hull_meV_per_atom": 31, "magnetic_order": "none"}, "notes_on_the_results": {"notes": ["Of the 3.60 that the ions add to the mean permittivity, 0.65 comes from the vibration at 132 cm⁻¹ (kinetic energy 53% O, 32% Rb and 15% C), 0.40 from that at 94 cm⁻¹ (47% Rb and 46% O) and 0.38 from that at 88 cm⁻¹ (54% Rb and 40% O). The lowest vibration that adds 0.1 or more is at 50 cm⁻¹ (65% Rb and 28% O), and adds 0.11. The polar vibrations' mean frequency, weighted by what each adds and taken over inverse squares, is 104 cm⁻¹.", "The lowest optical vibration's kinetic energy is 61% Rb and 31% O, and the highest one's 69% C and 31% O.", "The structure's symmetry forbids piezoelectricity."]}, "run_times": {"this_property": ["r²SCAN DFPT Γ-point phonons, permittivity and Born charges with their ground state (32 atoms, 20 k-points, further k-points of its own for the field's response): 1.8 min on 16 vCPUs (Intel Xeon)."]}}